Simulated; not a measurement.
{"material": "amorphous Zr₂₁Si₁₀Te₆₉ oxide", "nominal_atomic_percent": {"O": 66.67, "Si": 3.33, "Te": 23.0, "Zr": 7.0}, "how_its_cells_were_made": "The learned potential PET-MAD-S 1.6 cooled 6 melts of about 100 atoms (starting temperature 2800 to 3200 K) at 61 to 70 K/ps, with its pressure corrected to DFT's, to 45% of their starting temperature, and then to 300 K in a few ps. VASP, in r²SCAN+rVV10 without spin, then relaxed each glass's atoms and volume at 0 K. Springs kept the hot anions from pairing. So fast a quench leaves more disorder than a real glass has, and the composition may really crystallise or unmix.", "cell": "Number 1 of 6. One cell's values scatter about the glass's.", "atoms_in_the_cell": {"O": 66, "Si": 3, "Te": 23, "Zr": 7}, "structure": {"method": "A learned potential's quench, last relaxed in r²SCAN+rVV10 by our DFT code.", "cubic_cell_side_angstrom": 11.516, "positions_angstrom": {"O": [[5.06, 9.68, 3.84], [5.93, 9.04, 11.34], [9.89, 6.37, 11.39], [11.28, 9.07, 6.94], [7.87, 3.1, 9.11], [11.04, 7.54, 8.81], [7.91, 6.69, 1.85], [4.54, 1.88, 6.55], [8.44, 10.28, 4.26], [9.86, 4.18, 2.23], [7.57, 2.79, 1.64], [6.85, 7.82, 4.8], [11.23, 0.37, 6.85], [0.4, 6.11, 4.08], [2.88, 6.78, 4.73], [4.02, 4.32, 1.54], [8.79, 10.17, 7.19], [10.63, 4.03, 5.03], [9.38, 0.89, 5.14], [2.17, 10.13, 7.2], [1.38, 6.93, 10.86], [6.93, 0.53, 7.42], [8.85, 8.78, 11.51], [3.66, 2.05, 3.51], [9.12, 0.35, 9.33], [2.4, 4.32, 4.22], [7.71, 5.86, 8.35], [5.3, 5.79, 6.79], [0.06, 10.63, 9.22], [4.18, 6.87, 11.25], [9.82, 2.33, 7.43], [9.69, 8.38, 5.26], [3.22, 9.41, 0.18], [7.28, 9.27, 2.2], [3.07, 10.86, 2.48], [4.29, 11.46, 8.11], [6.42, 0.73, 4.39], [1.07, 9.24, 1.94], [10.18, 8.21, 2.39], [10.11, 4.74, 8.88], [10.68, 6.18, 6.4], [1.25, 1.92, 4.54], [3.43, 1.65, 0.33], [3.41, 4.05, 7.35], [2.21, 6.22, 2.21], [2.13, 1.43, 9.22], [5.68, 11.47, 1.69], [7.52, 4.74, 11.34], [10.41, 10.68, 1.32], [8.17, 2.82, 4.19], [6.27, 3.47, 7.28], [3.68, 11.19, 5.34], [11.42, 10.77, 4.1], [3.44, 4.19, 10.5], [1.38, 5.07, 8.83], [0.67, 4.54, 0.04], [1.46, 3.04, 2.18], [9.15, 6.07, 4.16], [6.38, 0.3, 9.84], [9.76, 2.85, 11.22], [1.97, 7.59, 7.18], [0.54, 1.45, 0.04], [5.7, 7.55, 8.99], [10.62, 1.52, 2.6], [0.84, 2.97, 7.03], [4.43, 8.43, 6.26]], "Si": [[1.97, 5.84, 3.75], [10.55, 5.63, 4.81], [2.23, 2.81, 3.56]], "Te": [[5.54, 1.45, 8.41], [8.09, 4.19, 2.86], [1.6, 4.68, 7.06], [2.63, 8.49, 5.66], [6.96, 10.41, 0.81], [1.01, 9.04, 8.5], [2.09, 0.65, 10.87], [8.8, 4.03, 7.76], [4.53, 3.23, 0.15], [7.71, 10.75, 8.69], [4.39, 8.46, 10.33], [5.87, 5.7, 8.62], [4.89, 3.9, 6.1], [0.27, 0.03, 2.43], [8.15, 0.81, 3.66], [10.68, 8.84, 0.73], [8.06, 6.8, 11.51], [9.83, 7.72, 7.15], [5.96, 9.33, 5.41], [10.87, 0.96, 8.65], [7.91, 2.88, 11.14], [2.92, 9.07, 2.01], [2.93, 0.51, 6.83]], "Zr": [[2.5, 5.6, 0.3], [11.4, 5.77, 10.09], [11.05, 2.2, 5.56], [4.6, 0.27, 3.5], [10.04, 10.44, 5.57], [11.23, 3.09, 1.16], [8.46, 8.05, 3.48]]}}, "density": {"method": "The volume that VASP's r²SCAN+rVV10 gave after the learned potential's quench.", "known_error": "It was 4% from the measured density (root mean square) in 45 oxide glasses and dense films.", "g_per_cm3": 5.13}, "thermal_conductivity": {"method": "Calculated by the harmonic theory of Allen and Feldman, in r²SCAN+rVV10 without spin, by our plane-wave PAW DFT code. That relaxed the cell's atoms again at its volume, to 0.003 eV/Å, and found its force constants by perturbation theory, at 500 eV and Γ. They were interpolated to 4×4×4 wavevectors, with the long-ranged forces of the Born charges. A mode's diffusivity sums its couplings to the others by the heat flux, and we gave that sum's delta function a Gaussian's standard deviation of 0.99 meV, which is four spacings of the lower half of the modes. The modes have Bose–Einstein statistics, and the structure is frozen at every temperature. Anharmonicity, the long free paths of sound waves, any electrons' heat and a film's interfaces are left out.", "known_error": "It usually reads low, and it failed its check on films. For about 55 bulk oxide glasses at room temperature, it gave a median 0.8 of the measured value, and 0.65 to 1.1 for eight in ten. About a quarter of those were measured as diffusivities, which we multiplied by our own heat capacities. For 19 oxide and nitride films the median was 0.8 too, but that range was 0.5 to 1.6, and it predicted the changes between one laboratory's films no better than assuming none. In–Zn and In–Ga–Zn oxides read 0.45 to 0.75, and no oxide of Hf or Zr could be checked. Other temperatures are nearly unchecked, and the cold values can be much lower still, as Si₃N₄'s was at 100 K.", "at_300_k_w_per_m_k": 0.533, "along_x_y_and_z_at_300_k_w_per_m_k": [0.538, 0.586, 0.476], "by_temperature_w_per_m_k": {"100 K": 0.292, "150 K": 0.386, "200 K": 0.451, "250 K": 0.499, "300 K": 0.533, "400 K": 0.577, "500 K": 0.602, "600 K": 0.617}}, "dielectric_response": {"method": "Perturbation theory in r²SCAN+rVV10 by our DFT code, on a shifted 2×2×2 mesh, with the ions' part from the harmonic modes at Γ. One soft mode can dominate that part in a cell.", "known_error": "These weren't themselves checked against measurements. In 356 oxide cells both constants were a median 2% above those of a method in VASP, whose static constant erred by about 25% against measured oxides. That one was 1.6 to 1.8 times too high for five of nine films with much La or Zr, and only 0.4 to 0.6 of the four highest measured constants, those of Nb₂O₅, SrTa₂O₆, LaLuO₃ and a bismuth borate.", "electronic_dielectric_constant": 4.18, "static_dielectric_constant": 16.8, "mean_born_charges_e": {"O": -2.18, "Si": 3.92, "Te": 4.08, "Zr": 5.47}}, "run_times": ["r²SCAN+rVV10 relaxation, perturbation theory with a field and Allen–Feldman sums in our DFT code (99 atoms): 857 s on 16 vCPUs (AMD EPYC)."]}